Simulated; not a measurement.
{"formula": "CdSbAsO6", "space_group": "P-31c", "property": "refractive index and optical absorption", "method": {"name": "r²SCAN by independent particles, moved to HSE06's gap, without excitons, local fields, phonons or spin–orbit coupling", "program": "dft", "known_error": "In our tests on 54 crystals with direct gaps over 1.2 eV, it missed the refractive index measured below the gap by 3% on average, while Abbe numbers were about a quarter too high, and absorption near the edge was often only half the measured."}, "notes": ["If p, d or f levels of Sb form a band edge, spin–orbit coupling mixes them, which can brighten a weak or forbidden transition, though not one that parity forbids, and can shrink the spread between polarisations.", "The onsets share the error of HSE06's gap. In our tests on 31 oxides and halides of Zn, Cd, Ga, In, Ge, Sn or Sb, HSE06's gap was nearly always narrower than the measured one, by 0.55 eV on average.", "The remaining notes are on the crystal's structure and ground state.", "The gap in r²SCAN is typically 20 to 30% too narrow, by our tests."], "values": {"refractive_index_at_long_wavelengths": 1.91, "electronic_permittivity": 3.65, "refractive_index_at_589_nm": 1.94, "refractive_index_at_589_nm_by_polarisation": {"across c": 1.96, "along c": 1.9}, "birefringence_at_long_wavelengths": 0.063, "birefringence_at_589_nm": 0.065, "abbe_number": 38, "onset_of_direct_absorption_at_1_per_μm_eV": 4.09, "onset_above_band_gap_eV": 0.34, "onset_of_direct_absorption_at_10_per_μm_eV": 5.23, "direct_absorption_at_589_nm_per_μm": 0, "efficiency_of_an_ideal_solar_cell_0.5_μm_thick_by_direct_absorption_percent": 0.0}, "structure": {"cell": {"a": 5.063, "c": 9.687}, "sites": [["Cd", "2b", 0, 0, 0], ["Sb", "2c", "1/3", "2/3", 0.25], ["As", "2d", "2/3", "1/3", 0.25], ["O", "12i", 0.0211, 0.3813, 0.6418]], "relaxed_in": "r²SCAN", "starting_structure": "a calculated one from the Alexandria database"}, "ground_state": {"method": "r²SCAN", "program": "dft", "energy_above_hull_meV_per_atom": 14, "magnetic_order": "none"}, "notes_on_the_results": {"notes": ["Every transition is moved up by 1.06 eV, which makes the least direct gap 3.86 eV, as in HSE06. The band gap in HSE06 is 3.75 eV, and without phonons nothing is absorbed between the two.", "The transition across r²SCAN's least direct gap, at Γ, is forbidden or nearly so: its Kane energy 2|p|²/m is under 0.01 eV. The first transition at that point whose mean Kane energy is 1 eV or more lies 0.22 eV higher.", "Some polarisation reaches 1 per μm at 4.05 eV, and at 4.30 eV all of them do, a spread of 0.25 eV. By axis, it is first reached at 4.30 eV across c and 4.05 eV along c.", "Up to 11 eV, the mean ε₂, smoothed by 0.1 eV, has a peak of 2.0 at 6.8 eV."]}, "run_times": {"this_property": ["HSE06 single point with band energies (18 atoms, 48 k-points, bands at 3 k-points): 19 s on 16 vCPUs (Intel Xeon).", "r²SCAN single point with independent-particle optics (18 atoms, 75 k-points, 136 bands, k·p interpolation between the k-points): 27 s on 4 vCPUs (Intel Xeon).", "r²SCAN single point with independent-particle optics (18 atoms, 75 k-points, 1 k-point for the optics, 28 empty bands): 9 s on 4 vCPUs (Intel Xeon).", "Together these used 7.5 vCPU-minutes."]}}